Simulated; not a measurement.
{"formula": "TlAs3O8", "space_group": "P-3", "property": "effective masses", "method": {"name": "r²SCAN without spin–orbit coupling or phonons, as the bare bands' conductivity masses, averaged over each edge's carriers at 300 K", "program": "The DFT code and BoltzTraP2 26.3.1", "known_error": "We have no test on bands as narrow as its holes', whose masses depend strongly on the functional, and whose real carriers often hop as small polarons, while in our tests the electrons' masses of 12 semiconductors were 8% off HSE06's."}, "notes": ["A carrier's mass is the harmonic mean over directions.", "The distance to the next band is the least at one k-point, among the states within 0.1 eV of the edge.", "Coordinates of k are in the reciprocal axes of the conventional cell.", "The remaining notes are on the crystal's structure and ground state.", "The gap in r²SCAN is typically 20 to 30% too narrow, by our tests."], "structure": {"cell": {"a": 4.787, "c": 8.855}, "sites": [["Tl", "1a", 0, 0, 0], ["As", "1b", 0, 0, 0.5], ["As", "2d", "1/3", "2/3", 0.3103], ["O", "2d", "1/3", "2/3", 0.1261], ["O", "6g", 0.0155, 0.3145, 0.3782]], "relaxed_in": "r²SCAN", "starting_structure": "a calculated one from the Alexandria database"}, "values": {"electron_mass_mₑ": 0.85, "electron_masses_by_direction_mₑ": {"in the ab plane": 0.67, "along c": 1.8}, "electron_density_of_states_mass_mₑ": 0.85, "effective_density_of_conduction_states_at_300_K_per_cm3": 2e+19, "conduction_bottom_at": "A", "distance_to_the_next_conduction_band_eV": 1.81, "hole_mass_mₑ": 3.5, "hole_masses_by_direction_mₑ": {"in the ab plane": 3.6, "along c": 3.5}, "hole_density_of_states_mass_mₑ": 5.9, "effective_density_of_valence_states_at_300_K_per_cm3": 3.6e+20, "valence_top_at": "near k = (0.67, −0.33, 0.2)", "distance_to_the_next_valence_band_eV": 0.94}, "ground_state": {"method": "r²SCAN", "program": "dft", "energy_above_hull_meV_per_atom": 13, "magnetic_order": "none"}, "run_times": {"this_property": ["r²SCAN single point with band energies, 3 runs (12 atoms, 75 k-points): from 5 s (bands at 1 k-point) to 15 s (bands at 64 k-points) on 4 vCPUs, summing to 29 s.", "r²SCAN single point with band energies, 3 runs (12 atoms, 75 k-points): from 7 s (bands at 294 k-points) to 10 s (bands at 320 k-points) on 16 vCPUs, summing to 26 s.", "BoltzTraP2, band interpolation and Boltzmann transport (12 atoms, 2 bands, 386 irreducible k-points): 5 s on 4 vCPUs (Intel Xeon).", "Together these used 9.2 vCPU-minutes."]}}